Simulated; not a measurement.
{"formula": "BaAg2SnSe2S2", "space_group": "C2", "property": "lattice thermal conductivity", "of": {"temperature_K": 600}, "method": {"name": "the phonons' Boltzmann equation with three-phonon, four-phonon and isotope scattering, and wave-like tunnelling between branches, on forces from r²SCAN+rVV10", "program": "The DFT code, phono3py 4.13 and FourPhonon 1.3, with our own scripts for the force constants", "known_error": "In our tests near 300 K, some in PBEsol, crystals that were too anharmonic for this method or had imaginary modes came out at 0.3 to 4 times the measured value."}, "notes": ["Se and S are ordered here on sites with like surroundings, over which a real sample may mix them at random. The conductivity is the ordered model's. Scattering by disorder is left out, so the disordered alloy's may be several times lower, above all where it mixes unlike masses.", "Wavevectors q are in the reciprocal axes of the conventional cell.", "The values leave out spin–orbit coupling.", "The remaining notes are on the crystal's structure and ground state.", "r²SCAN+rVV10 puts Cu's and Ag's filled d levels too high, so such a compound's gap is typically 0.6 to 1.1 eV too narrow, and can close."], "caution": "Some of these results are doubtful; see the notes after them.", "values": {"conductivity_W_per_m_K": null}, "structure": {"cell": {"a": 10.749, "b": 7.295, "c": 7, "beta": 130.13}, "sites": [["Ag", "4c", 0.183, 0, 0.1677], ["Ba", "2a", 0, 0.4966, 0], ["Sn", "2b", 0, 0.0166, 0.5], ["Se", "4c", 0.1719, 0.8072, 0.465], ["S", "4c", 0.1713, 0.2009, 0.8723]], "relaxed_in": "r²SCAN+rVV10", "starting_structure": "a calculated one from the Open Quantum Materials Database"}, "ground_state": {"method": "r²SCAN+rVV10", "program": "dft", "energy_above_hull_meV_per_atom": 4, "magnetic_order": "none"}, "notes_on_the_results": {"notes": ["The conductivity isn't settled, since in displacements as large as thermal motion's at 600 K the cubic forces are 30.4% of the harmonic ones, and we trust force constants of the lattice at rest only up to 30%. The fitted force constants give no imaginary phonon.", "Its phonons' widths are on average 17.7% of their frequencies, counting none as over 100%, where we trust this perturbation theory only up to 8%. Without four-phonon scattering, whose calculated rates are unsure once they are so high, the mean width would be 6.1%. The solution itself came to 0.35 W/(m K), as a mean over directions. That and the figures below may be far off, and count as no values. In our tests, crystals that were too anharmonic mostly came out at 0.4 to 0.9 times their measured conductivities, but CuI at 4 times. The force constants were fitted to the forces in 178 randomly displaced supercells, with Born charges found by perturbation theory with r²SCAN.", "By direction, the solution came to 0.34 W/(m K) along a, 0.30 along b and 0.46 along c, and its principal values are 0.29, 0.30 and 0.46. The lowest lies 8° from the normal to b and c.", "The heat capacity is 1.56 MJ/(m³ K). In displacements as large as classical thermal motion's, the cubic forces are 30% of the harmonic ones. The strongest bonds set that figure, which says little of a loosely held atom. Over all the modes, most of which carry little heat, the phonons' widths are on average 17.7% of their frequencies, and would be 6.1% without four-phonon scattering. Four-phonon collisions make 34% of the scattering of those that carry the heat.", "Half of the heat is carried by phonons below 24 cm⁻¹, and nine tenths below 102, in a spectrum that reaches 359 and whose widest gap runs from 263 to 331. Half is carried by free paths of over 5.6 nm, in modes that hold 0.56% of the heat capacity. Half is carried by phonons that are faster than 1.5 km/s, and half by those that live longer than 3.1 ps. These medians follow whichever modes still carry the heat, so more scattering can raise them.", "By frequency, in steps of 20 cm⁻¹ from zero, the shares of the heat are 39, 35, 6, 4, 5, 3, 1 and 2%, with 5% above 160. By branch, counted from the lowest at each wavevector, the first 6 carry 27, 28, 19, 2, 2 and 1%, and the other 18 together 20%.", "These are the 8 modes with the largest shares of the heat on this mesh of 1,386 wavevectors, each with its number of equivalent wavevectors, its frequency, speed and lifetime, and their joint share: branch 3 at q = (1/7, 0, −1/11), ×2, 19 cm⁻¹, 3.9 km/s, 9.9 ps, 3.8%; branch 3 at q = (0, 0, 1/11), ×2, 20 cm⁻¹, 3.6 km/s, 6.9 ps, 2.7%; branch 2 at q = (1/7, 0, 0), ×2, 9 cm⁻¹, 1.6 km/s, 32 ps, 2.5%; branch 3 at q = (1/7, 0, 0), ×2, 17 cm⁻¹, 2.8 km/s, 8.2 ps, 1.9%; branch 1 at q = (0, 1/9, 0), ×2, 8 cm⁻¹, 1.5 km/s, 24 ps, 1.6%; branch 3 at q = (1/7, 1/9, −1/11), ×4, 25 cm⁻¹, 3.5 km/s, 2.6 ps, 1.6%; branch 1 at q = (0, 0, 1/11), ×2, 10 cm⁻¹, 1.9 km/s, 16 ps, 1.6%; branch 2 at q = (1/7, 1/9, −1/11), ×4, 12 cm⁻¹, 1.6 km/s, 13 ps, 1.6%. The modes nearest Γ also stand for the longer waves that the mesh misses, so their shares, and those of the lowest frequencies, depend on the mesh. The four-phonon rates are sampled at random, so the lifetime and share of a mode that is scattered mostly that way can be far off.", "It would be 44% higher without four-phonon scattering, the same with one isotope of each element, and the same by relaxation times. Tunnelling between modes gives 49% of it, or 0.17 W/(m K), which is left out of the shares of the heat above. Our own correction for the longest sound waves, which phono3py's mesh samples poorly, gives 7% of the conductivity. In grains of 100 nm, whose walls scatter every phonon, it is 0.33 W/(m K), or 94% as much. That includes 0.17 W/(m K) of tunnelling, which was calculated again with the walls' scattering added to the modes' widths. Of the heat in those grains, tunnelling aside, half is carried below 25 cm⁻¹ and nine tenths below 109, and the lowest three branches carry 72%. With tunnelling, the conductivity within such a grain is 0.32 W/(m K) along a, 0.29 along b and 0.44 along c. Tunnelling isn't calculated again for the mean values without four-phonon scattering and with one isotope of each element, but is held at 0.17 W/(m K).", "By the fitted force constants, the lowest optical mode at Γ is 39 cm⁻¹, with 47% of its kinetic energy on Ag, 32% on Ba and 19% on Se; and the lowest mode of the waves that double the cell, at the zone-boundary point q = (1, 0, 0), is 33 cm⁻¹, with 97% of its kinetic energy on Ag. Under 40 cm⁻¹ the fit can be off by tens of cm⁻¹, and can hide a weak instability. A mode can be low because its atoms are heavy, so these shares needn't show which atom is held most loosely.", "At 600 K its phonons are strongly damped. Heat then also shifts their frequencies, which is left out, and can change the value by a third or more.", "A separate calculation of its harmonic spectrum, by frozen waves, found no imaginary mode at its own wavevectors."]}, "run_times": {"this_property": ["Drawing of randomly displaced supercells: 1 s on 4 vCPUs (AMD EPYC).", "r²SCAN+rVV10 single point, 136 runs: from 5 s (32 atoms, 2×2×2 k-mesh) to 30 s (40 atoms, 24 k-points) on 16 vCPUs, summing to 28 min.", "r²SCAN+rVV10 single point, 46 runs (24 atoms): from 17 s (9 k-points) to 28 s (12 k-points) on 4 vCPUs (AMD EPYC), summing to 17 min.", "r²SCAN DFPT permittivity and Born charges with their ground state (8 atoms, 108 k-points, further k-points of its own for the field's response): 39 s on 16 vCPUs (AMD EPYC).", "phono3py and FourPhonon, phonon Boltzmann transport with three-phonon scattering and randomly sampled four-phonon processes, after a fit of force constants to given forces (8 atoms, 1,386 three-phonon q-points): 6.2 min on 16 vCPUs (AMD EPYC).", "Together these used 10 vCPU-hours."]}}